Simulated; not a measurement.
{"formula": "Y2NiPt3Ge4", "space_group": "P-4m2", "property": "electric field gradients and quadrupole couplings", "method": {"name": "r²SCAN", "program": "our DFT code", "known_error": "These runs use's own PAW data, which differ from the ground state's."}, "notes": ["The gradients are for atoms at rest. Vzz is the tensor's principal value of largest size. A coupling is the size of eQVzz/h, for the isotope's tabulated quadrupole moment Q (Stone, IAEA, INDC(NDS)-0833, 2021). A site's number counts its element's sites in the structure's order.", "Spin–orbit coupling is left out, which can move the gradients at and beside Pt. In our tests it moved some heavy elements' by next to nothing, and Bi's in Bi₂Se₃ by over half."], "caution": "Some of these results are doubtful; see the notes after them.", "values": {"sites": {"Y": {"Vzz_1e21_V_per_m2": 3.42, "asymmetry": 0.12}, "Ni": {"Vzz_1e21_V_per_m2": 0.63, "asymmetry": 0.0, "isotope": "61Ni", "quadrupole_coupling_size_MHz": 2.47, "highest_NQR_line_MHz": 1.24}, "Pt1": {"Vzz_1e21_V_per_m2": -5.37, "asymmetry": 0.0, "Vzz_axis": "along c"}, "Pt2": {"Vzz_1e21_V_per_m2": -3.74, "asymmetry": 0.18, "Vzz_axis": "along c (towards a neighbouring Ge)"}, "Ge1": {"Vzz_1e21_V_per_m2": -5.71, "asymmetry": 0.0, "isotope": "73Ge", "quadrupole_coupling_size_MHz": 27.1, "highest_NQR_line_MHz": 4.51}, "Ge2": {"Vzz_1e21_V_per_m2": -6.04, "asymmetry": 0.0, "isotope": "73Ge", "quadrupole_coupling_size_MHz": 28.6, "highest_NQR_line_MHz": 4.77}, "Ge3": {"Vzz_1e21_V_per_m2": 0.87, "asymmetry": 0.12, "isotope": "73Ge", "quadrupole_coupling_size_MHz": 4.15, "highest_NQR_line_MHz": 0.69}}}, "structure": {"cell": {"a": 4.159, "c": 10.34}, "sites": [["Y", "2g", 0, 0.5, 0.2397], ["Ni", "1a", 0, 0, 0], ["Pt", "1b", 0.5, 0.5, 0], ["Pt", "2g", 0, 0.5, 0.6361], ["Ge", "1c", 0.5, 0.5, 0.5], ["Ge", "1d", 0, 0, 0.5], ["Ge", "2g", 0, 0.5, 0.8721]], "relaxed_in": "r²SCAN", "starting_structure": "a calculated one from the Alexandria database"}, "ground_state": {"method": "r²SCAN", "program": "our DFT code", "energy_above_hull_meV_per_atom": 24, "magnetic_order": "none"}, "notes_on_the_results": {"notes": ["By Löwdin's projections in our DFT code, Pt1's d orbitals hold 8.99 electrons, and dxy + dx²−y² − (dxz + dyz)/2 − dz² is −0.02, with z along the axis of Vzz; Pt2's d orbitals hold 8.97 electrons, and dxy + dx²−y² − (dxz + dyz)/2 − dz² is −0.01, with z along the axis of Vzz. These counts move charge from anions to cations, so they compare only between sites with like neighbours, and to about 0.03 electron. A positive imbalance makes Vzz more positive, but uneven p orbitals, which aren't counted, often outweigh it.", "The gradient at Pt1 and Pt2 is what is left of large parts that cancel.", "The gradient at Ni is less sure than the known error says. In our repeats of gradients over 0.3 × 10²¹ V/m² that passed our other checks, our DFT code's and VASP's sizes differed by over a quarter at 17 of 48 sites of Ni, against 4% of the sites of most other elements.", "At Y, Ni, Ge1, Ge2 and Ge3, a coarser mesh of k-points may change the gradient by up to a quarter, or by 0.04 × 10²¹ V/m² where it is small.", "We haven't compared a gradient at Pt1 and Pt2 with measurement, so the known error doesn't cover it."]}, "run_times": {"this_property": ["Our DFT code, r²SCAN single point with electric field gradients (10 atoms, 2,250 k-points): 3.4 min on 4 vCPUs (Intel Xeon).", "Our DFT code, r²SCAN single point with electric field gradients on a coarser k-mesh as a check (10 atoms, 1,014 k-points): 84 s on 4 vCPUs (Intel Xeon).", "Our DFT code, r²SCAN single point (10 atoms, 576 k-points): 51 s on 4 vCPUs (AMD EPYC).", "Together these used 22 vCPU-minutes."]}}